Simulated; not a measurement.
{"series": "Today's wiring metals and the leading candidates", "what_changes": "the conductor", "about": "These values are gathered from the members' own records, and the series may have further members that aren't given here. A pair of members is compared in the methods that have both. The methods disagree on it if two put it in opposite orders, each by more than any stated margin, and it's otherwise too close to tell if one is within that margin. Signs are counted likewise. A percentage is null where the mean size is within the margin. Agreement between methods doesn't show that they're right.", "quantities": [{"quantity": "the mean ρλ at 295 K, in 1e-16 Ω m²", "methods_and_checks": ["Plane-wave PAW DFT in our DFT code, on perfect crystals, each at its functional's own 0 K lattice."], "members": [{"member": "Cu (fcc), as the reference", "r²SCAN": 6.57, "PBEsol": 6.52, "RPBE": 6.92, "r²SCAN with spin–orbit coupling": 6.58, "LAK": 6.59, "TASK": 6.57, "HSE06": 6.58, "r²SCAN in VASP": 6.57}, {"member": "Al (fcc)", "r²SCAN": 5.31, "PBEsol": 5.04, "RPBE": 5.09, "r²SCAN with spin–orbit coupling": 5.32, "LAK": 5.42, "TASK": 6.06, "HSE06": 5.2}, {"member": "Al3Sc (L12)", "r²SCAN": 13.2, "PBEsol": 13.1, "RPBE": 13.4, "r²SCAN with spin–orbit coupling": 13.2, "LAK": 13.2, "TASK": 13.5, "HSE06": 13.3, "r²SCAN in VASP": 13.1}, {"member": "Co (fcc)"}, {"member": "Co (hcp)"}, {"member": "CoSi (B20)", "note": "In HSE06 the program warned of a possible lower state, with a gap or unpaired spins, though true metals can get that warning too. A search of the primitive cell found one 50 meV an atom lower, with moments of up to 1.06 µB. All other HSE06 values here are of the higher state. In HSE06 the lower one's mean ρλ is 48e-16 Ω m², or 0.149 times the higher one's. Hybrids tend to overstate metals' magnetism, and no finer mesh was tried, so the real crystal may have no such state.", "r²SCAN": 114.0, "PBEsol": 99.3, "RPBE": 100.0, "r²SCAN with spin–orbit coupling": 115.0, "LAK": 130.0, "TASK": 114.0, "HSE06": 322.0}, {"member": "CoSi2 (fluorite)", "note": "In HSE06 the program warned of a possible lower state, with a gap or unpaired spins, though true metals can get that warning too. A search of the primitive cell found none.", "r²SCAN": 9.33, "PBEsol": 9.22, "RPBE": 9.48, "r²SCAN with spin–orbit coupling": 9.35, "LAK": 9.4, "TASK": 9.36, "HSE06": 9.3, "r²SCAN in VASP": 9.34}, {"member": "CuAl2 (θ phase)", "note": "In HSE06 the program warned of a possible lower state, with a gap or unpaired spins, though true metals can get that warning too. A search of the primitive cell found none.", "r²SCAN": 7.81, "PBEsol": 7.54, "RPBE": 7.59, "r²SCAN with spin–orbit coupling": 7.82, "LAK": 7.97, "TASK": 8.4, "HSE06": 7.7}, {"member": "Ir (fcc)", "r²SCAN": 3.73, "PBEsol": 3.68, "RPBE": 3.77, "r²SCAN with spin–orbit coupling": 3.95, "LAK": 3.79, "TASK": 3.71, "HSE06": 3.91, "r²SCAN in VASP": 3.75}, {"member": "Mo (bcc)", "r²SCAN": 6.23, "PBEsol": 5.86, "RPBE": 6.2, "r²SCAN with spin–orbit coupling": 6.31, "LAK": 6.46, "TASK": 6.12, "HSE06": 6.77, "r²SCAN in VASP": 6.31}, {"member": "MoSi2 (C11b)", "r²SCAN": 58.9, "PBEsol": 51.3, "RPBE": 55.1, "r²SCAN with spin–orbit coupling": 59.1, "LAK": 66.2, "TASK": 61.1, "HSE06": 72.7, "r²SCAN in VASP": 59.3}, {"member": "NiAl (CsCl type)", "r²SCAN": 7.29, "PBEsol": 7.25, "RPBE": 7.51, "r²SCAN with spin–orbit coupling": 7.28, "LAK": 7.3, "TASK": 7.34, "HSE06": 7.26, "r²SCAN in VASP": 7.28}, {"member": "NiSi (MnP type)", "r²SCAN": 12.6, "PBEsol": 12.6, "RPBE": 12.6, "r²SCAN with spin–orbit coupling": 12.6, "LAK": 12.6, "TASK": 12.7, "HSE06": 12.5}, {"member": "Rh (fcc)", "r²SCAN": 3.22, "PBEsol": 3.22, "RPBE": 3.31, "r²SCAN with spin–orbit coupling": 3.31, "LAK": 3.2, "TASK": 3.18, "HSE06": 3.58, "r²SCAN in VASP": 3.26}, {"member": "Ru (hcp)", "note": "In HSE06 the program warned of a possible lower state, with a gap or unpaired spins, though true metals can get that warning too. A search of the primitive cell found none.", "r²SCAN": 4.61, "PBEsol": 4.58, "RPBE": 4.7, "r²SCAN with spin–orbit coupling": 4.64, "LAK": 4.59, "TASK": 4.5, "HSE06": 4.65, "r²SCAN in VASP": 4.63}, {"member": "RuAl (CsCl type)", "note": "In HSE06 the program warned of a possible lower state, with a gap or unpaired spins, though true metals can get that warning too. A search of the primitive cell found one 0.98 meV an atom lower, with moments of up to 0.17 µB. All other HSE06 values here are of the higher state. In HSE06 the lower one's mean ρλ is 6.1e-16 Ω m², or 1.05 times the higher one's. Hybrids tend to overstate metals' magnetism, and no finer mesh was tried, so the real crystal may have no such state.", "r²SCAN": 5.57, "PBEsol": 5.53, "RPBE": 5.72, "r²SCAN with spin–orbit coupling": 5.71, "LAK": 5.58, "TASK": 5.55, "HSE06": 5.8, "r²SCAN in VASP": 5.58}, {"member": "TiSi2 (C54)", "note": "In HSE06 the program warned of a possible lower state, with a gap or unpaired spins, though true metals can get that warning too. A search of the primitive cell found none.", "r²SCAN": 12.1, "PBEsol": 12.1, "RPBE": 12.3, "r²SCAN with spin–orbit coupling": 12.1, "LAK": 12.0, "TASK": 12.2, "HSE06": 12.5}, {"member": "W (bcc)", "r²SCAN": 8.88, "PBEsol": 7.87, "RPBE": 8.74, "r²SCAN with spin–orbit coupling": 10.3, "LAK": 10.2, "TASK": 9.14, "HSE06": 9.95}]}, {"quantity": "the bulk's mean phonon-limited resistivity at 295 K, in µΩ cm", "methods_and_checks": [{"for": ["Cu (fcc), as the reference", "Al (fcc)", "Co (fcc)", "Co (hcp)", "Ir (fcc)", "Mo (bcc)", "Rh (fcc)", "Ru (hcp)", "W (bcc)"], "about": "Plane-wave PAW DFT in our DFT code, on perfect crystals, each at its functional's own 0 K lattice. The linearised Boltzmann equation was solved with harmonic phonons and their couplings from density-functional perturbation theory. It leaves out thermal expansion, anharmonicity, defects, and scattering by other electrons or by spins. A mean resistivity is that of the mean conductivity. A mean free path is the Fermi surface's ρλ over the resistivity, unless it's weighted by the current. This method passed its lab check on elemental metals. At room temperature the main method differed from the measured phonon-limited resistivities of 7 nonmagnetic cubic metals by 8% on average (6 too low), and gave no value for one hexagonal one. In the one magnet, whose scattering by spins it leaves out, it was 55% too low. It differed from less certain values for Ru by 13% on average (all too low)."}, {"for": ["Al3Sc (L12)", "CoSi (B20)", "CoSi2 (fluorite)", "CuAl2 (θ phase)", "MoSi2 (C11b)", "NiAl (CsCl type)", "NiSi (MnP type)", "RuAl (CsCl type)", "TiSi2 (C54)"], "about": "Plane-wave PAW DFT in our DFT code, on perfect crystals, each at its functional's own 0 K lattice. The linearised Boltzmann equation was solved with harmonic phonons and their couplings from density-functional perturbation theory. It leaves out thermal expansion, anharmonicity, defects, and scattering by other electrons or by spins. A mean resistivity is that of the mean conductivity. A mean free path is the Fermi surface's ρλ over the resistivity, unless it's weighted by the current. This method missed its lab check. At room temperature the main method differed from the measured phonon-limited resistivities of 10 compounds by a factor of 1.6 on average (7 too low). Studies of one compound can differ by 70%. It differed from 16 less certain values, most of which include defects' resistance, by a factor of 1.9 on average (15 too low)."}], "members": [{"member": "Cu (fcc), as the reference", "r²SCAN": 1.66, "PBEsol": 1.62, "RPBE": 1.87}, {"member": "Al (fcc)", "r²SCAN": 2.15, "PBEsol": 2.34, "RPBE": 2.54}, {"member": "Al3Sc (L12)", "r²SCAN": 6.12, "PBEsol": 6.18, "RPBE": 7.23}, {"member": "Co (fcc)"}, {"member": "Co (hcp)"}, {"member": "CoSi (B20)", "r²SCAN": 72.1, "PBEsol": 65.4, "RPBE": 70.5}, {"member": "CoSi2 (fluorite)", "r²SCAN": 8.76, "PBEsol": 8.92, "RPBE": 10.5}, {"member": "CuAl2 (θ phase)", "r²SCAN": 5.43, "PBEsol": 5.01, "RPBE": 5.55}, {"member": "Ir (fcc)", "r²SCAN": 4.66, "PBEsol": 4.25, "RPBE": 5.01, "r²SCAN with spin–orbit coupling": 5.33}, {"member": "Mo (bcc)", "r²SCAN": 5.29, "PBEsol": 5.18, "RPBE": 5.8, "r²SCAN with spin–orbit coupling": 5.36}, {"member": "MoSi2 (C11b)", "r²SCAN": 15.6, "PBEsol": 15.3, "RPBE": 17.2, "r²SCAN with spin–orbit coupling": 15.7}, {"member": "NiAl (CsCl type)", "r²SCAN": 5.29, "PBEsol": 5.34, "RPBE": 6.0}, {"member": "NiSi (MnP type)", "r²SCAN": 9.12, "PBEsol": 8.64, "RPBE": 10.2}, {"member": "Rh (fcc)", "r²SCAN": 4.5, "PBEsol": 4.1, "RPBE": 4.96, "r²SCAN with spin–orbit coupling": 4.78}, {"member": "Ru (hcp)", "r²SCAN": 6.37, "PBEsol": 5.92, "RPBE": 6.96, "r²SCAN with spin–orbit coupling": 6.53}, {"member": "RuAl (CsCl type)", "r²SCAN": 6.68, "PBEsol": 6.45, "RPBE": 7.25, "r²SCAN with spin–orbit coupling": 6.94}, {"member": "TiSi2 (C54)", "r²SCAN": 11.0, "PBEsol": 10.6, "RPBE": 12.2}, {"member": "W (bcc)", "r²SCAN": 4.92, "PBEsol": 5.04, "RPBE": 5.54, "r²SCAN with spin–orbit coupling": 5.35}]}, {"quantity": "the mean resistivity of a 10 nm square line with diffuse walls at 295 K, in µΩ cm", "methods_and_checks": ["Plane-wave PAW DFT in our DFT code, on perfect crystals, each at its functional's own 0 K lattice. Each film or square line is a flawless single crystal at 295 K, with the bulk's bands, and with walls that are assumed to scatter every electron diffusely. Grain boundaries, liners, surface states and confinement are left out, so the narrowest widths only show that model's limit. It's solved in the relaxation-time approximation, in which each state takes the transport time of the nearest patch of the Fermi surface in the bulk's full Boltzmann solution for scattering by phonons. A mean is over 192 evenly spread orientations, as for long grains in series. This model passed its lab check on elemental metals' films. With diffuse faces the main method differed from 16 measured rises in resistivity of thin single-crystal films, of 6 elemental metals and nearly all from one laboratory, by 39% on average (12 too low), where our limit for passing is 50%, and gave about half of the one magnet's. It differed from 12 less certain values by a factor of 1.5 on average. An earlier study of this model missed a stricter limit on more films. Lines are unchecked. No compound has a firm check."], "members": [{"member": "Cu (fcc), as the reference", "r²SCAN": 8.12, "PBEsol": 8.03, "RPBE": 8.68}, {"member": "Al (fcc)", "r²SCAN": 7.35, "PBEsol": 7.23, "RPBE": 7.46}, {"member": "Al3Sc (L12)", "r²SCAN": 18.9, "PBEsol": 18.9, "RPBE": 20.2}, {"member": "Co (fcc)"}, {"member": "Co (hcp)"}, {"member": "CoSi (B20)", "note": "Crystals of this chiral structure can have topological surface states that conduct, which this model lacks, so its narrow films and lines may be far too resistive.", "r²SCAN": 224.0, "PBEsol": 194.0, "RPBE": 205.0}, {"member": "CoSi2 (fluorite)", "r²SCAN": 17.8, "PBEsol": 17.8, "RPBE": 19.6}, {"member": "CuAl2 (θ phase)", "r²SCAN": 13.3, "PBEsol": 12.6, "RPBE": 13.1}, {"member": "Ir (fcc)", "r²SCAN": 8.22, "PBEsol": 7.77, "RPBE": 8.6, "r²SCAN with spin–orbit coupling": 9.05}, {"member": "Mo (bcc)", "r²SCAN": 11.5, "PBEsol": 11.0, "RPBE": 12.0, "r²SCAN with spin–orbit coupling": 11.7}, {"member": "MoSi2 (C11b)", "r²SCAN": 77.7, "PBEsol": 70.2, "RPBE": 75.9, "r²SCAN with spin–orbit coupling": 78.0}, {"member": "NiAl (CsCl type)", "r²SCAN": 13.4, "PBEsol": 13.4, "RPBE": 14.3}, {"member": "NiSi (MnP type)", "r²SCAN": 21.7, "PBEsol": 21.3, "RPBE": 22.9}, {"member": "Rh (fcc)", "r²SCAN": 7.57, "PBEsol": 7.17, "RPBE": 8.1, "r²SCAN with spin–orbit coupling": 7.93}, {"member": "Ru (hcp)", "r²SCAN": 11.3, "PBEsol": 10.8, "RPBE": 12.0, "r²SCAN with spin–orbit coupling": 11.5}, {"member": "RuAl (CsCl type)", "r²SCAN": 12.3, "PBEsol": 12.0, "RPBE": 12.9, "r²SCAN with spin–orbit coupling": 12.7}, {"member": "TiSi2 (C54)", "r²SCAN": 23.3, "PBEsol": 22.9, "RPBE": 24.7}, {"member": "W (bcc)", "r²SCAN": 13.6, "PBEsol": 12.8, "RPBE": 14.1, "r²SCAN with spin–orbit coupling": 15.4}]}]}